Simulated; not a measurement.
{"formula": "CaVSi2O6", "space_group": "C2/c", "property": "magnetic ground state among collinear orders", "method": {"name": "r²SCAN+U (U = 1 eV on V)", "program": "dft", "known_error": "On oxides and halides with a U in our tests, it told rightly whether a magnet has a net moment or is an antiferromagnet in 158 of 184, missed measured ordered moments by 0.3 μB on average, and gave an order to 10 of 11 that really have none. Its competing phases and elements may have used one too. Put on one zero, their energies agreed within 0.13 meV per atom in nine of ten, but about one magnetic run in fifty ended in another state."}, "notes": ["The moments are spins alone, and a site's is that within a sphere whose radius is about 0.4 of its atom's shortest bond.", "In our tests on oxides, the gap in r²SCAN with a U missed measured ones by 0.5 eV on average, and was about as often too wide as too narrow."], "caution": "Some of these results are doubtful; see the notes after them.", "structure": {"cell": {"a": 9.926, "b": 9.01, "c": 5.236, "beta": 104.89}, "sites": [["Ca", "4e", 0, 0.2005, 0.25], ["V", "4e", 0, 0.5881, 0.25], ["Si", "8f", 0.2109, 0.0933, 0.7666], ["O", "8f", 0.1218, 0.4082, 0.1519], ["O", "8f", 0.1364, 0.2472, 0.6746], ["O", "8f", 0.1496, 0.02, 0.0068]], "relaxed_in": "r²SCAN+U (U = 1 eV on V)", "starting_structure": "a calculated one from the Materials Project"}, "values": {"magnetic_order": "antiferromagnetic", "kind_of_order_is_decided_in_this_method": true, "net_moment_μB_per_formula_unit": 0.0, "site_moments_μB": {"V": [2.23, -2.23]}, "list_of_orders": [{"order": "the ground state's order (spins opposed in all of the V–V pairs at 3.12 Å and all at 5.71 Å)", "energy_meV_per_magnetic_atom": -58}, {"order": "spins opposed in all of the V–V pairs at 3.12 Å and half at 5.71 Å", "energy_meV_per_magnetic_atom": -58}, {"order": "spins opposed in all of the V–V pairs at 3.12 Å and none at 5.71 Å", "energy_meV_per_magnetic_atom": -57}, {"order": "spins opposed in half of the V–V pairs at 3.12 Å and half at 5.71 Å", "energy_meV_per_magnetic_atom": -30}, {"order": "parallel spins", "energy_meV_per_magnetic_atom": 0}]}, "ground_state": {"method": "r²SCAN+U", "program": "dft", "energy_above_hull_meV_per_atom": 0}, "notes_on_the_results": {"notes": ["By their coarse meshes of k-points, the list's energies can be several meV off.", "Spins are opposed in all of the V–V pairs at 3.06 Å. The spins form alternating (001) layers, 2.5 Å apart.", "This is the lowest state found from 11 collinear starts. The list's distances and energies, per V, are from rougher runs with fewer k-points, on the structure relaxed from parallel spins. With the two compared states relaxed and with the full k-points, this state lies 71 meV per V below parallel spins. The list leaves out further states, from −29 up."]}}